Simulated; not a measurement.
{"formula": "CoRhTiSe4", "space_group": "Cm", "property": "band gap", "method": {"name": "HSE06, without phonons or spin–orbit coupling", "program": "dft", "known_error": "In our tests on 44 magnetic insulators of 3d metals, HSE06 missed the measured gap, mostly an edge of absorption, by 0.7 eV on average, and was usually too wide."}, "notes": ["Whether the gap is direct is judged in the zone of the magnetic cell, which is twice as large as the crystal's primitive cell and folds its bands.", "HSE06 can open a false gap in a magnetic chalcogenide, pnictide or intermetallic compound of V, Cr, Fe, Co or Ni that is really a metal, or make a real gap far too wide: in one of our tests three times the measured one.", "The remaining notes are on the crystal's structure and ground state.", "r²SCAN's large moments can open a gap in a chalcogenide or pnictide of Fe, Co or Ni that is really a metal, as FeSe is, though a real gap may also be over twice as wide.", "r²SCAN can choose the wrong magnetic order, or give one to a crystal that really has none.", "r²SCAN puts the magnetic metals Cr, Fe and Co too low in energy beside many of their compounds, so this crystal's energy above the hull may be too high."], "values": {"band_gap_eV": 0.62, "gap_type": "indirect", "least_direct_gap_eV": 0.77}, "structure": {"cell": {"a": 13.303, "b": 3.647, "c": 6.089, "beta": 117.6}, "sites": [["Co", "2a", 0, 0, 0], ["Rh", "2a", 0.2838, 0, 0.2926], ["Ti", "2a", 0.7711, 0, 0.6916], ["Se", "2a", 0.1369, 0, 0.4398], ["Se", "2a", 0.3861, 0, 0.0287], ["Se", "2a", 0.667, 0, 0.9903], ["Se", "2a", 0.9167, 0, 0.5502]], "relaxed_in": "r²SCAN", "starting_structure": "a calculated one from the Open Quantum Materials Database"}, "ground_state": {"method": "r²SCAN", "program": "dft", "energy_above_hull_meV_per_atom": 12, "band_gap_eV": 0.19, "magnetic_order": "antiferromagnetic", "kind_of_order_is_decided_in_this_method": false}, "run_times": {"this_property": ["HSE06 single point with band energies, 2 runs (14 atoms, 36 k-points, spin-polarised): 2.2 min (bands at 5 k-points) and 2.2 min (bands at 7 k-points) on 16 vCPUs (AMD EPYC).", "PBEsol+U single point, 2 runs (14 atoms, 15 k-points, spin-polarised): 13 to 17 s each on 4 vCPUs (AMD EPYC).", "PBEsol+U search for the lowest filling of the orbitals (14 atoms, 15 k-points, spin-polarised, light settings): 94 s on 4 vCPUs (AMD EPYC).", "HSE06 single point with band energies (14 atoms, 36 k-points, bands at 7 k-points, spin-polarised): 9.7 min on 16 vCPUs (AMD EPYC).", "Together these used 3.9 vCPU-hours."]}}